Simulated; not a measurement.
{"formula": "NaZn2BO4", "space_group": "I-42m", "property": "spin–orbit splittings at the band edges", "method": {"name": "r²SCAN with spin–orbit coupling", "program": "dft", "known_error": "In our tests on 11 semiconductors with no atom heavier than tellurium, r²SCAN's split-off energies were typically 5% under the measured ones (in Carrier and Wei, arXiv:cond-mat/0403409), while its gaps are usually too narrow, and its spin splittings have had only one test against measurement (Sakano et al., arXiv:1205.3005)."}, "notes": ["The bands, and so the gap, were made self-consistent with spin–orbit coupling, with no atom moved.", "Coordinates of k are in the reciprocal axes of the conventional cell.", "The remaining notes are on the crystal's structure and ground state.", "The gap in r²SCAN is typically 20 to 30% too narrow, by our tests."], "structure": {"cell": {"a": 4.78, "c": 6.981}, "sites": [["Na", "2a", 0, 0, 0], ["Zn", "4d", 0, 0.5, 0.25], ["B", "2b", 0, 0, 0.5], ["O", "8i", 0.1827, 0.1827, 0.3811]], "relaxed_in": "r²SCAN", "starting_structure": "a calculated one from the Alexandria database"}, "values": {"r²SCAN_gap_without_the_coupling_eV": 3.09, "r²SCAN_gap_with_the_coupling_eV": 3.09, "valence_top_at": "zone-boundary point k = (0.5, 0.5, 0)", "conduction_bottom_at": "Γ", "valence_spin_splitting_meV": 0, "valence_spin_splitting_coefficient_α_eV_Å": "under 0.05", "conduction_spin_splitting_meV": 0, "conduction_spin_splitting_coefficient_α_eV_Å": "under 0.05"}, "ground_state": {"method": "r²SCAN", "program": "dft", "energy_above_hull_meV_per_atom": 33, "magnetic_order": "none"}, "notes_on_the_results": {"notes": ["Without the coupling, neither edge is a threefold level that lies clear of the other bands, so no split-off energy is given.", "Spins at the valence edge: the band's two branches lie within 1 meV of each other. Near the zone-boundary point k = (0.5, 0.5, 0) they have no splitting that is linear in k, or one with a coefficient under 0.05 eV Å. The fit gives about 0.034, which is too small to be resolved here.", "Spins at the conduction edge: the band's two branches lie within 1 meV of each other. Near Γ they have no splitting that is linear in k, or one with a coefficient under 0.05 eV Å."]}, "run_times": {"this_property": ["r²SCAN+SOC single point with band energies (8 atoms, 5×5×5 k-mesh, with a search for the band edges over many further k-points): 14 s on 16 vCPUs (Intel Xeon)."]}}